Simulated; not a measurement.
{"formula": "BaSmCuSe2S", "space_group": "Cmcm", "property": "band gap", "method": {"name": "HSE06, without phonons or spin–orbit coupling", "program": "our DFT code", "known_error": "In our tests on 80 compounds of Cu or Ag, HSE06 missed the measured gap by 0.35 eV on average, and was usually too narrow."}, "notes": ["Real 4f levels can lie within the gap, and absorb light below it.", "Coordinates of k are in the reciprocal axes of the conventional cell.", "The remaining notes are on the crystal's structure and ground state.", "Sm is calculated as trivalent, with its 4f electrons held in the core, so their moment and levels are left out. Its PAW file is pslibrary's, regenerated with an added f projector that was set by agreement with VASP.", "Sm's empty 4f level may really lie below the conduction band, and narrow the gap."], "structure": {"cell": {"a": 4.133, "b": 13.807, "c": 10.5}, "sites": [["Ba", "4c", 0, 0.2645, 0.25], ["Sm", "4a", 0, 0, 0], ["Cu", "4c", 0, 0.53, 0.25], ["Se", "8f", 0, 0.3606, 0.5647], ["S", "4c", 0, 0.9375, 0.25]], "relaxed_in": "r²SCAN+rVV10", "starting_structure": "a calculated one from the Open Quantum Materials Database"}, "values": {"band_gap_eV": 1.75, "gap_type": "indirect", "valence_top_at": "Γ", "conduction_bottom_at": "zone-boundary point k = (0, 1, 0)", "least_direct_gap_eV": 2.15, "least_direct_gap_at": "zone-boundary point k = (0, 1, 0)"}, "ground_state": {"method": "r²SCAN+rVV10", "program": "our DFT code", "energy_above_hull_meV_per_atom": 0, "band_gap_eV": 1.13, "magnetic_order_without_4f_moments": "none"}, "run_times": {"this_property": ["Our DFT code, HSE06 single point with band energies (12 atoms, 81 k-points, bands at 5 k-points): 8.7 min on 16 vCPUs (Intel Xeon)."]}}